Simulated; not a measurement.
{"formula": "FeNi4Pt4", "space_group": "I4/mmm", "property": "electric field gradients and quadrupole couplings", "method": {"name": "r²SCAN", "program": "our DFT code", "known_error": "These runs use our DFT code's usual PAW data, as the ground state did."}, "notes": ["The gradients are for atoms at rest. Vzz is the tensor's principal value of largest size. A coupling is the size of eQVzz/h, for the isotope's tabulated quadrupole moment Q (Stone, IAEA, INDC(NDS)-0833, 2021).", "Spin–orbit coupling is left out, which can move the gradients at and beside Pt. In our tests it moved some heavy elements' by next to nothing, and Bi's in Bi₂Se₃ by over half.", "We haven't compared a gradient at Pt with measurement, so the known error doesn't cover it.", "The gradients are those of the magnetic state, whose order, uneven filling of the orbitals or slight distortion can give a site a gradient or an asymmetry that the structure's symmetry forbids. Where it makes a site's atoms differ, the largest is given. An NQR line leaves out the hyperfine field of that order, which would split it.", "The remaining notes are on the crystal's structure and ground state.", "r²SCAN can give a metal moments that are too large, or that the real one lacks, and can choose the wrong order."], "caution": "Some of these results are doubtful; see the notes after them.", "values": {"sites": {"Fe": {"Vzz_1e21_V_per_m2": 3.39, "asymmetry": 0.0}, "Ni": {"Vzz_1e21_V_per_m2": 2.13, "asymmetry": 0.83, "isotope": "61Ni", "quadrupole_coupling_size_MHz": 8.35, "highest_NQR_line_MHz": 4.63}, "Pt": {"Vzz_1e21_V_per_m2": -2.62, "asymmetry": 0.46, "Vzz_axis": "along c"}}}, "structure": {"cell": {"a": 7.868, "c": 3.775}, "sites": [["Fe", "2a", 0, 0, 0], ["Ni", "8h", 0.3389, 0.3389, 0], ["Pt", "8i", 0.3198, 0, 0]], "relaxed_in": "r²SCAN", "starting_structure": "a calculated one from the Alexandria database"}, "ground_state": {"method": "r²SCAN", "program": "our DFT code", "energy_above_hull_meV_per_atom": 0, "magnetic_order": "ferromagnetic"}, "notes_on_the_results": {"notes": ["By Löwdin's projections in our DFT code, Pt's d orbitals hold 9.05 electrons, and dxy + dx²−y² − (dxz + dyz)/2 − dz² is +0.01, with z along the axis of Vzz. These counts move charge from anions to cations, so they compare only between sites with like neighbours, and to about 0.03 electron. A positive imbalance makes Vzz more positive, but uneven p orbitals, which aren't counted, often outweigh it.", "The gradient at Pt is what is left of large parts that cancel.", "The gradient at Ni is less sure than the known error says. In our repeats of gradients over 0.3 × 10²¹ V/m² that passed our other checks, our DFT code's and VASP's sizes differed by over a quarter at 17 of 48 sites of Ni, against 4% of the sites of most other elements.", "At Fe and Ni, a coarser mesh of k-points may change the gradient by up to a quarter, or by 0.04 × 10²¹ V/m² where it is small.", "Where the asymmetry is near 1, Vzz's sign and axis say little."]}, "run_times": {"this_property": ["Our DFT code, r²SCAN single point with electric field gradients (9 atoms, 3,993 k-points, spin-polarised): 1.8 min on 16 vCPUs (Intel Xeon).", "Our DFT code, r²SCAN single point with electric field gradients on a coarser k-mesh as a check (9 atoms, 1,536 k-points, spin-polarised): 84 s on 4 vCPUs (Intel Xeon).", "Our DFT code, r²SCAN single point (9 atoms, 1,029 k-points, spin-polarised): 45 s on 16 vCPUs (AMD EPYC).", "Together these used 47 vCPU-minutes."]}}